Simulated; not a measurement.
{"formula": "Ba2CaLaSe4", "space_group": "P2/m", "property": "optical response and colour of a metal", "method": {"name": "r²SCAN+rVV10", "program": "dft", "known_error": "In our tests on 21 metals, its reflectance near 633 nm missed the measured one by 4 percentage points in the median, but by 19 to 28 in copper, TiN and AuAl₂, and in an earlier test by 38 in VN."}, "notes": ["The spectrum is that of independent particles, without local fields or spin–orbit coupling. The free electrons' damping isn't calculated, but taken as 0.1 eV. The transitions between bands are smeared by 0.1 eV, and their lifetimes, which would smooth peaks and dips, are left out.", "A reflectance is a flat surface's at normal incidence, and the colour is that of its mirror reflection in daylight. They and ε are means over polarisations. The film is free-standing and has that mean ε, and the sunlight is AM1.5G. The sphere is far smaller than the wavelength, and a value for a range is a mean over photon energy.", "r²SCAN+rVV10 misplaces the f levels of La, so the transitions from or to them are unreliable.", "The lowest plasmon is taken as the first energy at which ε₁ rises through zero with an ε₂ under 2, or under 5 if that zero is sharp. The strongest peak of energy loss can lie far higher."], "structure": {"cell": {"a": 7.634, "b": 4.413, "c": 7.794, "beta": 109.12}, "sites": [["Ba", "1a", 0, 0, 0], ["Ba", "1e", 0.5, 0.5, 0], ["Ca", "1f", 0, 0.5, 0.5], ["La", "1g", 0.5, 0, 0.5], ["Se", "2m", 0.2387, 0, 0.7227], ["Se", "2n", 0.255, 0.5, 0.2743]], "relaxed_in": "r²SCAN+rVV10", "starting_structure": "a calculated one from the Alexandria database"}, "values": {"unscreened_plasma_energy_of_free_electrons_eV": 3.04, "least_unscreened_plasma_energy_over_polarisations_eV": 2.87, "polarisation_of_plasmon_and_onset": "none, as they are those of the mean ε", "lowest_plasmon_eV": 1.28, "interband_onset_eV": null, "width_of_clear_window_above_plasmon_eV": 1.97, "reflectance_percent": {"450 nm": 16, "550 nm": 11, "633 nm": 8, "650 nm": 7}, "permittivity_at_633_nm": {"ε1": 3.0, "ε2": 0.59}, "interband_ε2": {"0.5 eV": 0.24, "0.75 eV": 1.7, "1 eV": 0.59, "1.25 eV": 0.4, "1.5 eV": 0.78, "2 eV": 0.43, "3 eV": 0.21, "5 eV": 6.0}, "colour_CIELAB": {"L*": 39, "a*": -1, "b*": -13, "C*": 13}, "sunlight_absorbed_by_an_opaque_piece_percent": 73, "daylight_through_a_10_nm_film_percent": 93, "width_of_hyperbolic_range_eV": 0.0, "absorption_of_a_small_sphere_in_water_um2_per_um3": {"400 to 700 nm": 1.6, "700 to 1350 nm": 20}, "mean_interband_ε2_from_800_to_2500_nm": 0.73}, "ground_state": {"method": "r²SCAN+rVV10", "program": "dft", "energy_above_hull_meV_per_atom": 39, "magnetic_order": "none"}, "notes_on_the_results": {"notes": ["The free electrons' plasma energy is 3.04 eV (3.1 at 53° from c, 3.1 along b and 2.9 at 34° from a). With the transitions between bands, the lowest plasmon lies at 1.28 eV, where the mean ε₁ rises through zero and ε₂, with the free electrons' part, is 0.84.", "Up to 8 eV, the mean ε₂ of the transitions between bands has local peaks of 1.7 at 0.8 eV, 0.86 at 1.6 eV and 8.0 at 6.2 eV. It is already over 1 at 0.3 eV, the lowest energy that is looked at, so no onset is given. But it falls under 1 higher up. Counting only energies below 5 eV, it stays there longest from 0.88 eV, and that stretch ends at 3.25 eV. It stays under 1 from the plasmon up to 3.25 eV, which is a clear window of 1.97 eV.", "Between 0.5 and 5 eV, a small sphere of it in water absorbs with its most prominent peak at 1.04 eV, where its cross-section for each volume is 85 μm² per μm³ and ε is −3.4 + 1.1i for the polarisation that absorbs most. The sphere's plasmon needs ε₁ near −3.5 and a small ε₂.", "From 7.04 eV to 7.18 eV, ε₁ is negative for one polarisation and positive for another. But to count as hyperbolic it has to be larger in size than ε₂ in both, and no such range is 0.05 eV wide. Within that stretch it comes nearest at 7.10 eV, where ε is −0.34 + 7.2i along b and 0.39 + 7.7i along c."]}, "run_times": {"this_property": ["r²SCAN+rVV10 single point with independent-particle optics (8 atoms, 240 k-points, 120-point k-mesh for the optics, 148 bands, k·p interpolation between the k-points): 44 s on 16 vCPUs (Intel Xeon)."]}}